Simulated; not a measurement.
{"formula": "MgPd3", "space_group": "I4/mmm", "property": "core-level shift in X-ray photoemission", "of": {"line": "Mg 2p", "reference": "magnesium, in space group 194"}, "method": {"name": "r²SCAN without spin–orbit coupling, with a core electron lifted to the Fermi level on one atom in a supercell of 64 atoms, and the valence electrons relaxed (ΔSCF). Our own script subtracts the reference crystal's result", "program": "VASP 6.6.1", "known_error": "In our tests on 43 lines of metals it missed the measured shifts by 0.3 eV on average, and Pd's and Pt's in intermetallics were about 0.6 too high."}, "notes": ["A positive shift is a higher binding energy than the reference's. The initial-state part is from the level's depth in the ground state, and the screening part is positive where the hole is screened less well than in the reference. Satellites, vibrations and surfaces are left out.", "The level's depth is from the crystal's own cell, and the screening part from two runs of the supercell with the same settings, with the hole and without. There the hole's atom is a species of its own, and the others may have softer PAW files.", "The reference was calculated at its measured structure."], "values": {"binding_energy_from_the_fermi_level_eV": 48.69, "binding_energy_shift_eV": -0.81, "initial_state_part_eV": -1.31, "screening_part_eV": 0.5, "counted_from": "the Fermi level", "reference_counted_from": "the Fermi level"}, "structure": {"cell": {"a": 3.93, "c": 15.742}, "sites": [["Mg", "4e", 0, 0, 0.1234], ["Pd", "4c", 0, 0.5, 0], ["Pd", "4d", 0, 0.5, 0.25], ["Pd", "4e", 0, 0, 0.3746]], "relaxed_in": "r²SCAN", "starting_structure": "a calculated one from the Materials Project"}, "ground_state": {"method": "r²SCAN", "program": "our DFT code", "energy_above_hull_meV_per_atom": 0, "magnetic_order": "none"}, "run_times": {"this_property": ["VASP, r²SCAN ground state with its core levels, 2 runs: 19 s (2 atoms, 5,733 k-points) and 96 s (8 atoms, 800 k-points) on 16 vCPUs (AMD EPYC).", "VASP, r²SCAN ΔSCF core-level binding energy from a ground state and a core-hole run, 2 runs: 2.1 min (36 atoms, 48 k-points) and 9.3 min (64 atoms, 25 k-points) on 16 vCPUs.", "Together these used 3.5 vCPU-hours.", "Its runs, timed or not, include those on its reference."]}}